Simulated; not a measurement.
{"formula": "Rb2CuScCl6", "space_group": "Fm-3m", "property": "Bader charges", "method": {"name": "r²SCAN+rVV10, with Bader's analysis of the density", "program": "our DFT code", "known_error": "In our tests on over 100 crystals, our DFT code's and VASP's mean charges of an element differed by 0.01 e in the median, and by about 0.3 e at most, in perchlorates, where our DFT code's match a calculation with all the electrons."}, "notes": ["A Bader charge is not an oxidation state: in a salt it's usually smaller, and in an alloy it also counts how the atoms share the space.", "Our own script averages the atoms' charges, and gives any maximum of the density on a bond between two like atoms of a non-metal or metalloid to those atoms.", "The remaining notes are on the crystal's structure and ground state.", "r²SCAN binds monovalent Cu in halides too weakly against divalent Cu and the metal, by 0.3 to 0.5 eV for each Cu atom in our tests against measurement. So it makes the real CuCl, CuBr and CuI unstable, and halides with less Cu too stable.", "r²SCAN+rVV10 puts Cu's and Ag's filled d levels too high, so such a compound's gap is typically 1 to 2 eV too narrow, and can close."], "values": {"mean_charges_e": {"Rb": 0.88, "Cu": 0.75, "Sc": 1.98, "Cl": -0.75}, "mean_basin_volumes_Å3": {"Rb": 26.8, "Cu": 11.8, "Sc": 9.6, "Cl": 28.6}}, "structure": {"cell": {"a": 9.957}, "sites": [["Rb", "8c", 0.25, 0.25, 0.25], ["Cu", "4a", 0, 0, 0], ["Sc", "4b", 0.5, 0.5, 0.5], ["Cl", "24e", 0.2506, 0, 0]], "relaxed_in": "r²SCAN+rVV10", "starting_structure": "a calculated one from the Open Quantum Materials Database"}, "ground_state": {"method": "r²SCAN+rVV10", "program": "our DFT code", "energy_above_hull_meV_per_atom": 16, "magnetic_order": "none"}, "run_times": {"this_property": ["Our DFT code, r²SCAN+rVV10 single point with Bader charges (10 atoms, 6×6×6 k-mesh): 30 s on 4 vCPUs (Intel Xeon)."]}}